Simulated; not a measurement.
{"formula": "CaTi2O(PO4)2", "space_group": "Pnma", "property": "magnetic ground state among collinear orders", "method": {"name": "r²SCAN+U (U = 1.4 eV on Ti)", "program": "dft", "known_error": "On oxides and halides with a U in our tests, it told rightly whether a magnet has a net moment or is an antiferromagnet in 158 of 184, missed measured ordered moments by 0.3 μB on average, and gave an order to 10 of 11 that really have none. Its competing phases and elements may have used any of our builds. Put on one zero, their energies agreed within 0.13 meV per atom in nine of ten, but about one magnetic run in fifty ended in another state."}, "notes": ["The moments are spins alone, and a site's is that within a sphere whose radius is about 0.4 of its atom's shortest bond.", "A label such as Ti1 counts that element's sites, in the structure's order.", "A U can give moments to a compound with one d electron that really has none, as it does the metal SrVO₃, and VO₂, whose ions really pair."], "caution": "Some of these results are doubtful; see the notes after them.", "structure": {"cell": {"a": 14.327, "b": 6.551, "c": 7.379}, "sites": [["Ca", "4c", 0.2192, 0.25, 0.1071], ["Ti", "4a", 0, 0, 0], ["Ti", "4c", 0.12, 0.25, 0.6516], ["P", "4c", 0.3113, 0.25, 0.6203], ["P", "4c", 0.4296, 0.25, 0.1377], ["O", "4c", 0.007, 0.25, 0.499], ["O", "4c", 0.065, 0.25, 0.8845], ["O", "4c", 0.24, 0.25, 0.464], ["O", "4c", 0.2524, 0.25, 0.7937], ["O", "4c", 0.4756, 0.25, 0.3301], ["O", "8d", 0.1268, 0.5565, 0.1144], ["O", "8d", 0.1356, 0.5647, 0.6258]], "relaxed_in": "r²SCAN+U (U = 1.4 eV on Ti)", "starting_structure": "a calculated one from the Materials Project"}, "values": {"magnetic_order": "ferromagnetic", "kind_of_order_is_decided_in_this_method": false, "net_moment_μB_per_formula_unit": 2.0, "magnetisation_T": 0.13, "site_moments_μB": {"Ti1": 0.73, "Ti2": 0.69}, "list_of_orders": [{"order": "parallel spins", "energy_meV_per_magnetic_atom": 0}, {"order": "spins opposed in none of the Ti1–Ti1 pairs at 3.28 Å, none of the Ti1–Ti2 pairs at 3.50 Å, all of the Ti2–Ti2 pairs at 5.25 Å and 1/4 of the Ti1–Ti2 pairs at 5.80 Å", "energy_meV_per_magnetic_atom": 0.1}, {"order": "spins opposed in none of the Ti1–Ti1 pairs at 3.28 Å, none of the Ti1–Ti2 pairs at 3.50 Å, none of the Ti2–Ti2 pairs at 5.25 Å and half of the Ti1–Ti2 pairs at 5.80 Å", "energy_meV_per_magnetic_atom": 0.2}, {"order": "spins opposed in all of the Ti1–Ti1 pairs at 3.28 Å, half of the Ti1–Ti2 pairs at 3.50 Å, none of the Ti2–Ti2 pairs at 5.25 Å and half of the Ti1–Ti2 pairs at 5.80 Å", "energy_meV_per_magnetic_atom": 4.1}]}, "ground_state": {"method": "r²SCAN+U", "program": "dft", "energy_above_hull_meV_per_atom": 0}, "notes_on_the_results": {"notes": ["By their coarse meshes of k-points, the list's energies can be several meV off.", "The magnetic order is undecided, since the lowest states are too close to rank with confidence. One of them has opposed spins and no net moment, and the values are for another.", "This is the lowest state found from 33 collinear starts. The list's distances and energies, per Ti, are from rougher runs with fewer k-points, on the structure relaxed from parallel spins. In the rougher runs, an opposed order at +2.6 meV per Ti has a gap in r²SCAN+U that is 0.14 eV wider than parallel spins'. The list leaves out further states, from +0.7 up.", "The electrons with a U may settle in several states, and this is the lowest that a search found in this cell."]}}